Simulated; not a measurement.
{"formula": "Al6(BO3)5F3", "space_group": "P6_3/m", "property": "band gap", "method": {"name": "HSE06, without phonons or spin–orbit coupling, but for the values that name the coupling", "program": "dft"}, "structure": {"cell": {"a": 8.558, "c": 8.172}, "sites": [["Al", "12i", 0.0152, 0.3525, 0.0753], ["B", "4f", "1/3", "2/3", 0.5543], ["B", "6h", 0.2335, 0.231, 0.25], ["O", "6h", 0.3029, 0.1167, 0.25], ["O", "12i", 0.0884, 0.8035, 0.1017], ["O", "12i", 0.1501, 0.561, 0.5545], ["F", "6h", 0.1128, 0.5001, 0.25]], "relaxed_in": "r²SCAN", "starting_structure": "a measured one from the Crystallography Open Database"}, "values": {"band_gap_eV": 8.22, "gap_type": "indirect", "valence_top_at": "M", "conduction_bottom_at": "Γ", "least_direct_gap_eV": 8.28, "least_direct_gap_at": "Γ", "band_gap_with_spin_orbit_eV": 8.22}, "ground_state": {"method": "r²SCAN", "program": "dft", "energy_above_hull_meV_per_atom": 0, "band_gap_eV": 7.03, "magnetic_order": "none"}, "notes_on_the_results": {"notes": ["Spin–orbit coupling doesn't change the gap in r²SCAN on this structure, and so is taken not to change HSE06's."], "on_the_method": {"known_error": "In our tests on 19 crystals other than halides to which it gave over 6 eV, HSE06 missed the measured gap, mostly an edge of absorption, by 0.65 eV on average, and was usually too narrow."}}, "run_times": {"this_property": ["HSE06 single point with band energies (58 atoms, 3×3×3 k-mesh, bands at 1 k-point): 57 s on 16 vCPUs (AMD EPYC).", "r²SCAN+SOC single point with band energies (58 atoms, 3×3×3 k-mesh, with a search for the band edges over many further k-points): 27 s on 16 vCPUs (AMD EPYC).", "Together these used 22 vCPU-minutes.", "Of these, the runs added for a study of the band edges with spin–orbit coupling (methods run: r²SCAN+SOC) used 7.2 vCPU-minutes.", "A calculation may also rest on runs that weren't added for it."]}}